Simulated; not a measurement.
{"formula": "Na2Fe(SO4)F3", "space_group": "P2_1/m", "property": "infrared spectrum", "method": {"name": "r²SCAN+U (U = 2.5 eV on Fe), from the harmonic vibrations at Γ and the Born charges, with those charges from Berry phases, and with the electronic permittivity in HSE06", "program": "dft", "known_error": "In our tests of r²SCAN on 200 measured infrared and Raman lines of 41 crystals, half of the frequencies were within 1.6% and nine in ten within 7%, soft ones worst, but no intensity was compared with a measurement; none of those tests was on a magnet."}, "notes": ["In our tests HSE06's electronic permittivity was 5% below the measured one in MnO, and 7 to 25% below PBEsol+U's in four oxides.", "By symmetry, the optical modes are 16Ag + 11Bg, seen in Raman spectra alone; and 16Au + 20Bu, seen in infrared spectra alone.", "Only a few kinds of bond are examined in naming a mode's motion, so it may also stretch others.", "The lines are at their harmonic, transverse frequencies. Stability away from Γ wasn't calculated. Intensities are areas, averaged over directions and for a mole of the formula as it's written. A relative one has the largest as 100, and is null where symmetry forbids the line. Brackets give the direction of the field that is absorbed. Only the main shares of the kinetic energy are given.", "The remaining notes are on the crystal's structure and ground state.", "In our tests on oxides, the gap in r²SCAN with a U missed measured ones by 0.5 eV on average, and was about as often too wide as too narrow.", "r²SCAN+U can choose the wrong magnetic order, or give one to a crystal that really has none."], "values": {"infrared_active_lines": 36, "strongest_line_cm-1": 981, "its_intensity_km_per_mol": 1111, "total_intensity_km_per_mol": 5224, "highest_polar_longitudinal_frequency_cm-1": 1269, "lines": [{"frequency_cm-1": 60, "symmetry": "Bu (⊥ b)", "relative_intensity": 4, "raman_active": false, "kinetic_energy": "Na 82%"}, {"frequency_cm-1": 62, "symmetry": "Ag", "relative_intensity": null, "raman_active": true, "kinetic_energy": "Na 63%, F 21%"}, {"frequency_cm-1": 74, "symmetry": "Au (∥ b)", "relative_intensity": 0, "raman_active": false, "kinetic_energy": "O 41%, F 23%, Na 20%"}, {"frequency_cm-1": 83, "symmetry": "Au (∥ b)", "relative_intensity": 0, "raman_active": false, "kinetic_energy": "Fe 27%, O 26%, Na 24%"}, {"frequency_cm-1": 85, "symmetry": "Bg", "relative_intensity": null, "raman_active": true, "kinetic_energy": "O 59%, F 21%, Na 19%", "motion": "turns SO₄ groups"}, {"frequency_cm-1": 95, "symmetry": "Ag", "relative_intensity": null, "raman_active": true, "kinetic_energy": "Na 39%, O 30%, F 25%"}, {"frequency_cm-1": 102, "symmetry": "Au (∥ b)", "relative_intensity": 0, "raman_active": false, "kinetic_energy": "Na 45%, O 28%, F 17%"}, {"frequency_cm-1": 105, "symmetry": "Bu (⊥ b)", "relative_intensity": 1, "raman_active": false, "kinetic_energy": "Na 44%, O 36%"}, {"frequency_cm-1": 118, "symmetry": "Ag", "relative_intensity": null, "raman_active": true, "kinetic_energy": "F 57%, O 29%"}, {"frequency_cm-1": 129, "symmetry": "Au (∥ b)", "relative_intensity": 0, "raman_active": false, "kinetic_energy": "Na 68%, F 17%"}, {"frequency_cm-1": 133, "symmetry": "Ag", "relative_intensity": null, "raman_active": true, "kinetic_energy": "O 82%", "motion": "turns SO₄ groups"}, {"frequency_cm-1": 133, "symmetry": "Bg", "relative_intensity": null, "raman_active": true, "kinetic_energy": "O 35%, F 35%, Na 24%"}, {"frequency_cm-1": 134, "symmetry": "Bu (⊥ b)", "relative_intensity": 4, "raman_active": false, "kinetic_energy": "O 35%, F 34%, Na 20%"}, {"frequency_cm-1": 147, "symmetry": "Au (∥ b)", "relative_intensity": 2, "raman_active": false, "kinetic_energy": "Na 65%, Fe 21%"}, {"frequency_cm-1": 163, "symmetry": "Bg", "relative_intensity": null, "raman_active": true, "kinetic_energy": "O 57%, S 25%, F 15%", "motion": "shifts SO₄ groups"}, {"frequency_cm-1": 166, "symmetry": "Bu (⊥ b)", "relative_intensity": 5, "raman_active": false, "kinetic_energy": "Na 46%, O 24%, F 17%"}, {"frequency_cm-1": 169, "symmetry": "Au (∥ b)", "relative_intensity": 0, "raman_active": false, "kinetic_energy": "Fe 36%, O 26%, Na 24%"}, {"frequency_cm-1": 179, "symmetry": "Bu (⊥ b)", "relative_intensity": 4, "raman_active": false, "kinetic_energy": "F 47%, Na 35%"}, {"frequency_cm-1": 184, "symmetry": "Bu (⊥ b)", "relative_intensity": 3, "raman_active": false, "kinetic_energy": "F 39%, O 25%, Na 23%"}, {"frequency_cm-1": 190, "symmetry": "Au (∥ b)", "relative_intensity": 0, "raman_active": false, "kinetic_energy": "Na 50%, O 29%"}, {"frequency_cm-1": 191, "symmetry": "Bu (⊥ b)", "relative_intensity": 5, "raman_active": false, "kinetic_energy": "Na 74%"}, {"frequency_cm-1": 199, "symmetry": "Au (∥ b)", "relative_intensity": 12, "raman_active": false, "kinetic_energy": "Fe 46%, F 23%, O 17%"}, {"frequency_cm-1": 202, "symmetry": "Ag", "relative_intensity": null, "raman_active": true, "kinetic_energy": "Na 77%, F 17%"}, {"frequency_cm-1": 218, "symmetry": "Bu (⊥ b)", "relative_intensity": 8, "raman_active": false, "kinetic_energy": "Na 44%, F 28%"}, {"frequency_cm-1": 219, "symmetry": "Ag", "relative_intensity": null, "raman_active": true, "kinetic_energy": "O 58%, S 23%, F 19%", "motion": "shifts SO₄ groups"}, {"frequency_cm-1": 222, "symmetry": "Bg", "relative_intensity": null, "raman_active": true, "kinetic_energy": "Na 38%, F 36%, O 24%"}, {"frequency_cm-1": 229, "symmetry": "Bg", "relative_intensity": null, "raman_active": true, "kinetic_energy": "O 74%, F 15%", "motion": "turns SO₄ groups"}, {"frequency_cm-1": 239, "symmetry": "Au (∥ b)", "relative_intensity": 18, "raman_active": false, "kinetic_energy": "F 39%, Na 32%, Fe 23%"}, {"frequency_cm-1": 258, "symmetry": "Bu (⊥ b)", "relative_intensity": 6, "raman_active": false, "kinetic_energy": "F 66%, Na 28%"}, {"frequency_cm-1": 268, "symmetry": "Ag", "relative_intensity": null, "raman_active": true, "kinetic_energy": "F 84%"}, {"frequency_cm-1": 270, "symmetry": "Au (∥ b)", "relative_intensity": 11, "raman_active": false, "kinetic_energy": "Fe 27%, F 26%, Na 26%"}, {"frequency_cm-1": 271, "symmetry": "Bg", "relative_intensity": null, "raman_active": true, "kinetic_energy": "F 78%, O 16%"}, {"frequency_cm-1": 282, "symmetry": "Ag", "relative_intensity": null, "raman_active": true, "kinetic_energy": "F 82%"}, {"frequency_cm-1": 286, "symmetry": "Bu (⊥ b)", "relative_intensity": 0, "raman_active": false, "kinetic_energy": "F 39%, Na 34%, Fe 17%"}, {"frequency_cm-1": 287, "symmetry": "Au (∥ b)", "relative_intensity": 2, "raman_active": false, "kinetic_energy": "O 42%, F 26%, Na 17%"}, {"frequency_cm-1": 294, "symmetry": "Bu (⊥ b)", "relative_intensity": 5, "raman_active": false, "kinetic_energy": "F 59%, Na 26%"}, {"frequency_cm-1": 304, "symmetry": "Ag", "relative_intensity": null, "raman_active": true, "kinetic_energy": "F 86%"}, {"frequency_cm-1": 325, "symmetry": "Bu (⊥ b)", "relative_intensity": 31, "raman_active": false, "kinetic_energy": "Fe 56%, O 23%"}, {"frequency_cm-1": 403, "symmetry": "Bu (⊥ b)", "relative_intensity": 1, "raman_active": false, "kinetic_energy": "Fe 70%, F 26%", "motion": "stretches Fe–F"}, {"frequency_cm-1": 419, "symmetry": "Bg", "relative_intensity": null, "raman_active": true, "kinetic_energy": "F 95%", "motion": "stretches Fe–F"}, {"frequency_cm-1": 435, "symmetry": "Ag", "relative_intensity": null, "raman_active": true, "kinetic_energy": "O 63%, F 37%", "motion": "bends SO₄ groups"}, {"frequency_cm-1": 443, "symmetry": "Bg", "relative_intensity": null, "raman_active": true, "kinetic_energy": "O 90%", "motion": "bends SO₄ groups"}, {"frequency_cm-1": 454, "symmetry": "Au (∥ b)", "relative_intensity": 0, "raman_active": false, "kinetic_energy": "O 95%", "motion": "bends SO₄ groups"}, {"frequency_cm-1": 459, "symmetry": "Bu (⊥ b)", "relative_intensity": 6, "raman_active": false, "kinetic_energy": "O 93%", "motion": "bends SO₄ groups"}, {"frequency_cm-1": 474, "symmetry": "Ag", "relative_intensity": null, "raman_active": true, "kinetic_energy": "F 61%, O 36%"}, {"frequency_cm-1": 478, "symmetry": "Au (∥ b)", "relative_intensity": 32, "raman_active": false, "kinetic_energy": "F 84%, Fe 15%", "motion": "stretches Fe–F"}, {"frequency_cm-1": 508, "symmetry": "Au (∥ b)", "relative_intensity": 2, "raman_active": false, "kinetic_energy": "F 65%, Fe 32%", "motion": "stretches Fe–F"}, {"frequency_cm-1": 516, "symmetry": "Bu (⊥ b)", "relative_intensity": 38, "raman_active": false, "kinetic_energy": "F 62%, Fe 36%", "motion": "stretches Fe–F"}, {"frequency_cm-1": 519, "symmetry": "Bg", "relative_intensity": null, "raman_active": true, "kinetic_energy": "F 92%", "motion": "stretches Fe–F"}, {"frequency_cm-1": 586, "symmetry": "Ag", "relative_intensity": null, "raman_active": true, "kinetic_energy": "O 74%, S 25%", "motion": "bends SO₄ groups"}, {"frequency_cm-1": 591, "symmetry": "Bu (⊥ b)", "relative_intensity": 3, "raman_active": false, "kinetic_energy": "O 73%, S 24%", "motion": "bends SO₄ groups"}, {"frequency_cm-1": 595, "symmetry": "Ag", "relative_intensity": null, "raman_active": true, "kinetic_energy": "O 80%, S 19%", "motion": "bends SO₄ groups"}, {"frequency_cm-1": 597, "symmetry": "Bu (⊥ b)", "relative_intensity": 3, "raman_active": false, "kinetic_energy": "O 78%, S 20%", "motion": "bends SO₄ groups"}, {"frequency_cm-1": 649, "symmetry": "Au (∥ b)", "relative_intensity": 4, "raman_active": false, "kinetic_energy": "O 68%, S 28%", "motion": "bends SO₄ groups"}, {"frequency_cm-1": 661, "symmetry": "Bg", "relative_intensity": null, "raman_active": true, "kinetic_energy": "O 73%, S 26%", "motion": "bends SO₄ groups"}, {"frequency_cm-1": 981, "symmetry": "Au (∥ b)", "relative_intensity": 100, "raman_active": false, "kinetic_energy": "O 61%, S 39%", "motion": "stretches S–O antisymmetrically"}, {"frequency_cm-1": 994, "symmetry": "Bu (⊥ b)", "relative_intensity": 24, "raman_active": false, "kinetic_energy": "O 96%", "motion": "stretches S–O"}, {"frequency_cm-1": 1001, "symmetry": "Ag", "relative_intensity": null, "raman_active": true, "kinetic_energy": "O 97%", "motion": "stretches S–O symmetrically"}, {"frequency_cm-1": 1059, "symmetry": "Bg", "relative_intensity": null, "raman_active": true, "kinetic_energy": "O 58%, S 40%", "motion": "stretches S–O antisymmetrically"}, {"frequency_cm-1": 1123, "symmetry": "Ag", "relative_intensity": null, "raman_active": true, "kinetic_energy": "O 59%, S 40%", "motion": "stretches S–O antisymmetrically"}, {"frequency_cm-1": 1123, "symmetry": "Bu (⊥ b)", "relative_intensity": 79, "raman_active": false, "kinetic_energy": "O 59%, S 40%", "motion": "stretches S–O antisymmetrically"}, {"frequency_cm-1": 1213, "symmetry": "Ag", "relative_intensity": null, "raman_active": true, "kinetic_energy": "O 56%, S 44%", "motion": "stretches S–O antisymmetrically"}, {"frequency_cm-1": 1225, "symmetry": "Bu (⊥ b)", "relative_intensity": 56, "raman_active": false, "kinetic_energy": "O 55%, S 45%", "motion": "stretches S–O antisymmetrically"}]}, "structure": {"cell": {"a": 5.665, "b": 7.385, "c": 6.907, "beta": 110.18}, "sites": [["Na", "2a", 0, 0, 0], ["Na", "2e", 0.0632, 0.25, 0.5921], ["Fe", "2d", 0.5, 0, 0.5], ["S", "2e", 0.5362, 0.25, 0.1191], ["O", "2e", 0.2745, 0.25, 0.9772], ["O", "2e", 0.7225, 0.25, 0.0181], ["O", "4f", 0.4204, 0.5858, 0.7442], ["F", "2e", 0.4556, 0.25, 0.5764], ["F", "4f", 0.147, 0.5063, 0.3496]], "relaxed_in": "r²SCAN+U (U = 2.5 eV on Fe)", "starting_structure": "a calculated one from the Materials Project"}, "ground_state": {"method": "r²SCAN+U", "program": "dft", "energy_above_hull_meV_per_atom": 3, "magnetic_order": "antiferromagnetic"}, "notes_on_the_results": {"notes": ["The Born charges, as means over directions and each element's atoms, are 1.15 for Na, 3.44 for Fe, 3.73 for S, −1.53 for O and −1.13 for F. A line's dipole needn't follow from the mean Born charges, since their principal values run from 2.96 to 4.25 for Fe, from −3.13 to −0.80 for O and from −2.23 to −0.57 for F."]}, "run_times": {"this_property": ["r²SCAN+U finite-difference Γ-point phonons with their ground state (22 atoms, 60 k-points, spin-polarised): 9.9 min on 16 vCPUs (AMD EPYC).", "r²SCAN+U single point with Berry-phase polarisation, 39 runs (22 atoms, 100 k-points, spin-polarised): 14 to 53 s each on 16 vCPUs, summing to 18 min.", "HSE06 single point (22 atoms, 20 k-points, spin-polarised): 27 s on 16 vCPUs (AMD EPYC).", "HSE06 DFPT permittivity and Born charges with their ground state (22 atoms, 20 k-points, further k-points of its own for the field's response, spin-polarised): 5.5 min on 32 vCPUs (Intel Xeon).", "Together these used 10 vCPU-hours."]}}